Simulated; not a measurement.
{"formula": "NaH2AsO4·H2O", "space_group": "P2_12_12_1", "property": "electric field gradients and quadrupole couplings", "method": {"name": "r²SCAN", "program": "dft", "known_error": "In our tests on 74 crystals, 83 quadrupole couplings of various elements lay typically 10% from the measured ones, and within 25% four times in five, though small ones can be far off."}, "notes": ["The gradients are for atoms at rest. Vzz is the tensor's principal value of largest size. A coupling is the size of eQVzz/h, for the isotope's tabulated quadrupole moment Q (Stone, IAEA, INDC(NDS)-0833, 2021). A site's number counts its element's sites in the structure's order.", "Our tests had no ²H. Where water or a CH₃, NH₃ or NH₄ group turns, a measured coupling is an average, and can be far smaller.", "The remaining notes are on the crystal's structure and ground state.", "The gap in r²SCAN is typically 20 to 30% too narrow, by our tests."], "caution": "Some of these results are doubtful; see the notes after them.", "structure": {"cell": {"a": 5.114, "b": 8.41, "c": 10.295}, "sites": [["Na", "4a", 0.0768, 0.0948, 0.0915], ["H", "4a", 0.0408, 0.5076, 0.8012], ["H", "4a", 0.0565, 0.4487, 0.0492], ["H", "4a", 0.1402, 0.8835, 0.3499], ["H", "4a", 0.179, 0.2684, 0.3922], ["As", "4a", 0.0838, 0.3051, 0.6588], ["O", "4a", 0.0721, 0.8648, 0.4373], ["O", "4a", 0.172, 0.3929, 0.5211], ["O", "4a", 0.1759, 0.4202, 0.7896], ["O", "4a", 0.1975, 0.1229, 0.6856], ["O", "4a", 0.2452, 0.1971, 0.3219]], "relaxed_in": "r²SCAN", "starting_structure": "a calculated one from the Open Quantum Materials Database"}, "values": {"sites": {"Na": {"Vzz_1e21_V_per_m2": 1.0, "asymmetry": 0.32, "isotope": "23Na", "quadrupole_coupling_size_MHz": 2.51, "highest_NQR_line_MHz": 1.27}, "H1": {"Vzz_1e21_V_per_m2": 2.28, "asymmetry": 0.17, "isotope": "2H", "quadrupole_coupling_size_MHz": 0.157, "highest_NQR_line_MHz": 0.125}, "H2": {"Vzz_1e21_V_per_m2": 3.7, "asymmetry": 0.12, "isotope": "2H", "quadrupole_coupling_size_MHz": 0.255, "highest_NQR_line_MHz": 0.199}, "H3": {"Vzz_1e21_V_per_m2": 3.59, "asymmetry": 0.12, "isotope": "2H", "quadrupole_coupling_size_MHz": 0.248, "highest_NQR_line_MHz": 0.193}, "H4": {"Vzz_1e21_V_per_m2": 2.79, "asymmetry": 0.14, "isotope": "2H", "quadrupole_coupling_size_MHz": 0.193, "highest_NQR_line_MHz": 0.151}, "As": {"Vzz_1e21_V_per_m2": -10.1, "asymmetry": 0.76, "Vzz_axis": "at 28° to its shortest bond (to O)", "isotope": "75As", "quadrupole_coupling_size_MHz": 75.7, "highest_NQR_line_MHz": 41.3}, "O1": {"Vzz_1e21_V_per_m2": -13.7, "asymmetry": 0.83, "isotope": "17O", "quadrupole_coupling_size_MHz": 8.48, "highest_NQR_line_MHz": 2.31}, "O2": {"Vzz_1e21_V_per_m2": 13.4, "asymmetry": 0.15, "isotope": "17O", "quadrupole_coupling_size_MHz": 8.28, "highest_NQR_line_MHz": 2.47}, "O3": {"Vzz_1e21_V_per_m2": -12.5, "asymmetry": 0.92, "isotope": "17O", "quadrupole_coupling_size_MHz": 7.73, "highest_NQR_line_MHz": 2.07}, "O4": {"Vzz_1e21_V_per_m2": 13.2, "asymmetry": 0.23, "isotope": "17O", "quadrupole_coupling_size_MHz": 8.17, "highest_NQR_line_MHz": 2.42}, "O5": {"Vzz_1e21_V_per_m2": -13.3, "asymmetry": 0.78, "isotope": "17O", "quadrupole_coupling_size_MHz": 8.25, "highest_NQR_line_MHz": 2.26}}}, "ground_state": {"method": "r²SCAN", "program": "dft", "energy_above_hull_meV_per_atom": 0, "magnetic_order": "none"}, "notes_on_the_results": {"notes": ["By Löwdin's projections, As's p orbital along the axis of Vzz holds 0.67 electrons, and the two across it 0.66 each on average. These counts move charge from anions to cations, so they compare only between sites with like neighbours, and to about 0.03 electron. In our tests an imbalance of under 0.2 electron followed the gradient poorly.", "Where the asymmetry is near 1, Vzz's sign and axis say little."]}, "run_times": {"this_property": ["r²SCAN single point with electric field gradients (44 atoms, 96 k-points): 17 s on 16 vCPUs (AMD EPYC).", "r²SCAN single point (44 atoms, 96 k-points): 26 s on 16 vCPUs (AMD EPYC).", "Together these used 11 vCPU-minutes."]}}